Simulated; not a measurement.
{"layers_of": "Si", "formula": "Si", "series": "Only the coverage changes.", "face": "TaSi₂(10-12)", "about": "Part of a network of reactions for the thermal atomic layer deposition of TaSi2 on itself. The slab was cut from the crystal at rev-vdW-DF2's lattice (a = 4.800, c = 6.586 Å), and is 7.6 Å thick, with its lowest 52% of atoms held and Si outermost. In rev-vdW-DF2 it had the lowest surface energy of 24 endings of 6 low-index faces that aren't polar, each in its smallest cell, at chemical potentials midway between those of the film's equilibria with its two neighbouring solids. In rev-vdW-DF2's tests of this slab with Cl, CO and an adatom, a finer k-mesh than the energies' moved an energy of adsorption by up to 0.009 eV (0.6%), a wider cell (where the site was the same) by 0.01 eV (0.7%), and more held layers by 0.06 eV (3.8%), where the percentages are of those energies' mean size.", "method": "Plane-wave PAW DFT in our DFT code. rev-vdW-DF2 made the structures and vibrations, from starts that learned potentials proposed, and r²SCAN+rVV10, optB88-vdW and RPBE are single points on those structures. optB88-vdW is close kin to rev-vdW-DF2, so their agreement shows little. RPBE has no dispersion, so it binds large fragments too weakly, to the slab and to each other. A star marks what is adsorbed. Energies are electronic, with no zero-point energy unless they say so. PET-MAD ran with D3 dispersion. The slab is Ta27Si60, with its lowest 45 atoms held, in a cell of 1.53 nm² by 22.5 Å, with a dipole correction. Its k-mesh is 2×2 shifted for structures and 3×3 shifted for energies, which are extrapolated from a Gaussian smearing of 0.2 eV. Each energy had a search for lower electronic states. rev-vdW-DF2's also tested for a magnet, and the other methods have spin only where it found one. Each layer is the lowest that was found with every copy whole and touching the slab, and with no atom of the slab over about 1.8 Å from its site. It has to repeat with the cell, so an order that doesn't fit is missed. Copies may not come within bonding distance, of about 1.25 single bonds, except by metal, Si or B atoms, or as bare P. Nothing here tests a layer against breaking up, or against a compound of the film.", "known_errors": ["Against 9 binding energies of H, O and small molecules on Ru, Rh and Ir, derived from measurements, the mean absolute error was 0.33 eV (29% of the mean size) in rev-vdW-DF2, 0.49 (43%) in r²SCAN+rVV10, 0.33 (29%) in optB88-vdW and 0.29 (25%) in RPBE. In rev-vdW-DF2, all of them were too strong. RPBE's error is mostly that of NH₃ and two alkanes, which it binds too weakly or not at all. In rev-vdW-DF2, 7 differences between them of over 0.2 eV (0.61 on average) were 25% off, and 100% had the right sign. So rev-vdW-DF2 missed our pass mark (0.2 eV and 25%, with differences under 50% off and 85% right in sign). Trends between faces are barely tested. No measured case had a halogen, a precursor or a large ligand, or was on Mo or a compound.", "Against the 7 densest layers seen in vacuum on Ru and Rh, the mean absolute error was 0.10 of a layer (17% of the mean size) in rev-vdW-DF2, 0.14 (23%) in r²SCAN+rVV10, 0.10 (17%) in optB88-vdW and 0.08 (14%) in RPBE. Ours end where one more molecule binds by under 30 kT, partly at assumed temperatures, and Cl's and Br's were 56% and 31% too dense in rev-vdW-DF2, though slow sticking may limit the measured ones. Against 2 measured falls of binding with coverage on Ru, the mean absolute error was 0.18 eV (41% of the mean size) in rev-vdW-DF2, 0.15 (34%) in r²SCAN+rVV10, 0.18 (40%) in optB88-vdW and 0.07 (16%) in RPBE. So rev-vdW-DF2 met our pass mark (20% in the layers, and 0.2 eV and 50% in the falls). No measured case was of a large ligand, or on Mo or a compound.", "For 42 random fragments and faces, a search twice as long from another seed differed by 0.010 eV a copy on average over 216 counts (4% of their mean change with coverage), and 0.24 at worst, where no atom of the slab had moved by over 0.8 Å. Where one had, it was 0.037 eV a copy on average over 69 counts (11% of their mean change with coverage), and 0.23 at worst.", "In 54 random cases with no spin in the narrower cells, VASP's r²SCAN+rVV10 gave the changes in a copy's mean energy with coverage within 0.011 eV of this program's on average (2.4% of their mean size), and 0.05 eV at worst."], "search": "At each count the learned potential PET-MAD began 64 to 112 relaxations, of ordered and random arrangements and of changes to the lowest. Another learned potential also ranked the lowest, with short anneals. DFT relaxed up to 5 of each count, and a lower one may exist.", "reaction": "SiH4(g) → Si* + 2 H2(g)", "how_to_read": "A further copy's energy is the mean for those added since the row before. Structures have z from the clean slab's highest atom. Only the last listed copy vibrates, with everything else still, and it needn't be a typical one.", "clean_face_in_rev-vdW-DF2": {"sides_Å": [[14.3, 0.0], [-4.64, 10.68]], "repeats_of_its_smallest_cell": 3, "work_function_eV": 4.94, "highest_atoms_Å": "Si 5.92 6.02 -2.36; Si 2.70 2.46 -2.36; Si 9.14 9.58 -2.36; Si 8.87 4.92 -1.91; Si 5.65 1.36 -1.91; Si -2.21 8.48 -1.91; Si 10.40 1.93 -1.41; Si 2.54 9.04 -1.41; Si -0.68 5.49 -1.41; Ta 6.73 8.53 -1.60; Ta 3.51 4.97 -1.60; Ta 0.29 1.41 -1.60; Ta 6.55 3.79 -1.23; Ta 3.32 0.23 -1.23; Ta 9.77 7.35 -1.23; Ta 7.91 0.91 -0.78; Ta 0.05 8.03 -0.78; Ta 11.13 4.47 -0.78; Si 12.21 0.26 -0.68; Si 4.35 7.38 -0.68; Si 1.12 3.83 -0.68; Si 7.38 6.23 -0.38; Si 4.16 2.67 -0.38; Si -3.71 9.79 -0.38; Si 4.90 9.77 -0.04; Si 1.68 6.21 -0.05; Si 12.76 2.65 -0.04; Si 8.87 3.31 0.00; Si 1.00 10.43 0.00; Si -2.22 6.87 0.00"}, "layers": [{"copies": 1, "per_nm²": 0.7, "each_further_copy_eV": {"rev-vdW-DF2": -0.34, "r²SCAN+rVV10": -0.26, "optB88-vdW": -0.26, "RPBE": -0.15, "range": "0.19 eV, 75% of their mean size (0.08 eV without RPBE)", "signs": "agree"}, "in_rev-vdW-DF2": {"copies_by_their_bonds": {"Si to 3 Si and 1 Ta": 1}, "bonds_to_the_slab_Å": {"Si–Si": "2.33 to 2.51", "Si–Ta": "2.86"}, "mean_bader_charge_e": 0.05, "work_function_eV": 5.01, "largest_move_of_a_slab_atom_Å": 0.52, "the_last_copy's_wavenumbers_cm-1": "205 250 296", "structure_Å": "Si 2.56 4.26 0.97"}}, {"copies": 3, "per_nm²": 2.0, "each_further_copy_eV": {"rev-vdW-DF2": -0.39, "r²SCAN+rVV10": -0.3, "optB88-vdW": -0.18, "RPBE": -0.14, "range": "0.25 eV, 99% of their mean size (0.21 eV without RPBE)", "signs": "agree"}, "in_rev-vdW-DF2": {"copies_by_their_bonds": {"Si to 2 Si and 2 Ta": 2, "Si to 2 Si and 1 Ta": 1}, "bonds_to_the_slab_Å": {"Si–Si": "2.42 to 2.75", "Si–Ta": "2.54 to 2.93"}, "to_the_nearest_other_copy_Å": "2.35 to 2.46", "contacts_of_bonding_length_between_copies": {"Si–Si": 2}, "mean_bader_charge_e": -0.12, "work_function_eV": 4.92, "largest_move_of_a_slab_atom_Å": 0.16, "the_last_copy_is_bonded": "Si to 2 Si and 2 Ta", "the_last_copy's_wavenumbers_cm-1": "110 200 363", "structure_Å": "Si 3.81 1.22 1.45; Si -1.40 9.54 1.06; Si 1.67 1.61 0.57"}}, {"copies": 6, "per_nm²": 3.9, "each_further_copy_eV": {"rev-vdW-DF2": -0.52, "r²SCAN+rVV10": -0.44, "optB88-vdW": -0.34, "RPBE": -0.29, "range": "0.23 eV, 58% of their mean size (0.18 eV without RPBE)", "signs": "agree"}, "in_rev-vdW-DF2": {"copies_by_their_bonds": {"Si to 3 Si and 2 Ta": 3, "Si to 3 Si and 1 Ta": 3}, "bonds_to_the_slab_Å": {"Si–Si": "2.46 to 2.88", "Si–Ta": "2.64 to 2.90"}, "to_the_nearest_other_copy_Å": "2.50", "contacts_of_bonding_length_between_copies": {"Si–Si": 3}, "mean_bader_charge_e": -0.09, "work_function_eV": 5.02, "largest_move_of_a_slab_atom_Å": 0.27, "the_last_copy_is_bonded": "Si to 3 Si and 1 Ta", "the_last_copy's_wavenumbers_cm-1": "191 219 228", "structure_Å": "Si 1.80 1.43 0.65; Si 8.23 8.55 0.65; Si 5.01 4.99 0.65; Si 5.88 7.82 1.07; Si 2.66 4.25 1.07; Si 13.75 0.70 1.07"}}, {"copies": 9, "per_nm²": 5.9, "each_further_copy_eV": {"rev-vdW-DF2": -0.25, "r²SCAN+rVV10": -0.15, "optB88-vdW": -0.09, "RPBE": 0.0, "range": "0.25 eV, 204% of their mean size (0.16 eV without RPBE)", "signs": "too near zero to tell"}, "in_rev-vdW-DF2": {"copies_by_their_bonds": {"Si to 2 Si and 2 Ta": 3, "Si to 2 Si and 1 Ta": 2, "Si to 3 Si and 1 Ta": 2, "Si to 1 Si and 2 Ta": 1, "Si to 3 Si and 2 Ta": 1}, "bonds_to_the_slab_Å": {"Si–Si": "2.43 to 2.80", "Si–Ta": "2.58 to 2.96"}, "to_the_nearest_other_copy_Å": "2.38 to 2.62", "contacts_of_bonding_length_between_copies": {"Si–Si": 8}, "mean_bader_charge_e": -0.1, "work_function_eV": 4.92, "largest_move_of_a_slab_atom_Å": 0.45, "the_last_copy_is_bonded": "Si to 3 Si and 1 Ta", "the_last_copy's_wavenumbers_cm-1": "181 201 232", "structure_Å": "Si 7.03 4.71 1.57; Si 4.90 5.22 0.63; Si -1.47 9.45 1.04; Si 6.76 2.36 1.12; Si 3.88 1.11 1.49; Si 8.27 8.63 0.63; Si 5.84 7.95 1.05; Si 1.79 1.82 0.55; Si 13.77 0.71 1.04"}}, {"copies": 12, "per_nm²": 7.9, "each_further_copy_eV": {"rev-vdW-DF2": -0.15, "r²SCAN+rVV10": -0.05, "optB88-vdW": 0.04, "RPBE": 0.08, "range": "0.23 eV, of values near zero (0.19 eV without RPBE)", "signs": "differ"}, "in_rev-vdW-DF2": {"copies_by_their_bonds": {"Si to 2 Si and 2 Ta": 6, "Si to 2 Si and 1 Ta": 3, "Si to 3 Si and 1 Ta": 3}, "bonds_to_the_slab_Å": {"Si–Si": "2.47 to 2.88", "Si–Ta": "2.63 to 2.95"}, "to_the_nearest_other_copy_Å": "2.41 to 2.65", "contacts_of_bonding_length_between_copies": {"Si–Si": 12}, "mean_bader_charge_e": -0.08, "work_function_eV": 4.83, "largest_move_of_a_slab_atom_Å": 0.4, "the_last_copy_is_bonded": "Si to 3 Si and 1 Ta", "the_last_copy's_wavenumbers_cm-1": "180 202 230", "structure_Å": "Si 1.84 1.80 0.66; Si 5.06 5.36 0.66; Si 8.28 8.92 0.66; Si 6.65 2.28 1.13; Si 9.88 5.84 1.13; Si -1.21 9.40 1.13; Si 3.97 1.03 1.57; Si 7.19 4.58 1.57; Si 10.41 8.15 1.57; Si 13.73 0.79 1.08; Si 5.87 7.91 1.08; Si 2.65 4.35 1.08"}}, {"copies": 18, "per_nm²": 11.8, "in_rev-vdW-DF2": {"copies_by_their_bonds": {"Si to 1 Si and 1 Ta": 5, "Si to 3 Si and 1 Ta": 4, "Si to 2 Si and 2 Ta": 4, "Si to 1 Si": 2, "Si to 4 Si and 2 Ta": 1, "Si to 1 Si and 2 Ta": 1, "no bond to the slab": 1}, "bonds_to_the_slab_Å": {"Si–Si": "2.33 to 2.90", "Si–Ta": "2.58 to 3.19"}, "to_the_nearest_other_copy_Å": "2.31 to 2.66", "contacts_of_bonding_length_between_copies": {"Si–Si": 20}, "mean_bader_charge_e": -0.04, "work_function_eV": 4.92, "largest_move_of_a_slab_atom_Å": 1.51, "the_last_copy_is_bonded": "Si to 2 Si and 2 Ta", "the_last_copy's_wavenumbers_cm-1": "171 203 243", "structure_Å": "Si 13.91 0.51 1.15; Si 6.02 7.67 1.10; Si 5.14 5.20 0.60; Si -1.27 9.80 1.15; Si 1.93 1.70 0.57; Si 10.16 4.27 1.96; Si -1.26 7.59 1.97; Si 3.77 9.70 1.84; Si 6.88 2.95 1.20; Si 2.35 7.96 0.80; Si 12.56 4.42 1.53; Si 0.19 5.85 0.87; Si 4.01 4.83 2.74; Si 3.71 2.60 1.93; Si 4.61 0.50 2.73; Si 6.80 0.73 1.83; Si 9.35 6.33 1.10; Si 8.48 8.70 0.72"}}, {"copies": 21, "per_nm²": 13.8, "in_rev-vdW-DF2": {"copies_by_their_bonds": {"Si to 1 Si and 1 Ta": 6, "Si to 2 Si and 2 Ta": 4, "Si to 1 Si": 4, "Si to 1 Si and 2 Ta": 2, "Si to 3 Si and 1 Ta": 2, "Si to 2 Si": 2, "Si to 2 Si and 1 Ta": 1}, "bonds_to_the_slab_Å": {"Si–Si": "2.35 to 2.93", "Si–Ta": "2.61 to 3.27"}, "to_the_nearest_other_copy_Å": "2.35 to 2.51", "contacts_of_bonding_length_between_copies": {"Si–Si": 28}, "mean_bader_charge_e": -0.04, "work_function_eV": 4.75, "largest_move_of_a_slab_atom_Å": 0.38, "the_last_copy_is_bonded": "Si to 2 Si and 2 Ta", "the_last_copy's_wavenumbers_cm-1": "184 219 261", "structure_Å": "Si -1.07 7.65 1.91; Si -1.17 10.00 1.27; Si 10.10 8.57 1.58; Si 11.88 5.29 1.77; Si 6.83 0.60 2.07; Si 7.83 8.79 0.71; Si 1.99 1.60 0.67; Si 14.18 0.47 1.09; Si 1.66 5.21 2.77; Si -0.40 4.08 2.11; Si 1.43 7.50 1.82; Si 3.99 7.85 1.68; Si 6.17 2.67 1.14; Si 12.97 1.88 2.53; Si 2.82 3.95 1.06; Si 7.05 4.89 1.58; Si 6.11 9.07 2.42; Si 4.79 5.61 0.87; Si 11.02 0.69 1.68; Si 8.90 1.70 1.75; Si 9.57 5.63 1.13"}}, {"copies": 24, "per_nm²": 15.7, "in_rev-vdW-DF2": {"copies_by_their_bonds": {"Si to 1 Si": 7, "Si to 1 Si and 1 Ta": 4, "Si to 2 Si and 1 Ta": 4, "Si to 3 Si and 1 Ta": 3, "no bond to the slab": 2, "Si to 1 Si and 2 Ta": 2, "Si to 3 Si and 2 Ta": 1, "Si to 2 Si and 2 Ta": 1}, "bonds_to_the_slab_Å": {"Si–Si": "2.35 to 2.90", "Si–Ta": "2.60 to 3.11"}, "to_the_nearest_other_copy_Å": "2.35 to 2.50", "contacts_of_bonding_length_between_copies": {"Si–Si": 36}, "mean_bader_charge_e": -0.04, "work_function_eV": 4.69, "largest_move_of_a_slab_atom_Å": 1.44, "the_last_copy_is_bonded": "Si to 1 Si and 2 Ta", "the_last_copy's_wavenumbers_cm-1": "219 253 326", "structure_Å": "Si -0.94 8.00 1.79; Si -1.39 10.32 1.38; Si 9.82 8.89 1.64; Si 12.21 6.33 3.09; Si 1.45 8.62 1.74; Si 5.29 0.27 2.54; Si 7.52 8.42 0.92; Si 1.81 1.52 0.70; Si 13.80 0.71 1.06; Si 1.47 5.13 2.41; Si -0.76 4.38 2.53; Si 2.96 6.93 2.78; Si 3.59 9.37 0.75; Si 10.71 3.52 1.56; Si 6.33 2.18 1.24; Si 8.08 6.29 1.97; Si 12.52 2.17 2.58; Si 2.75 3.71 1.04; Si 6.43 4.69 1.38; Si 5.54 9.11 2.28; Si 4.30 5.83 1.01; Si 10.48 0.70 2.97; Si 8.73 1.96 1.88; Si 10.41 5.92 1.53"}}], "denser_layers": "With 27 copies DFT's relaxations left no such layer: a copy rose out of contact with the slab (7 starts). So the last row is where the search ended, and a real layer may saturate before or after it.", "unevenness": "In rev-vdW-DF2 these counts lie above patches of a thinner and a denser layer: 3 (0.22 eV a cell). Either the copies gather into islands, or the denser layer rebuilds the face, or the cell or the search missed a lower arrangement.", "lower_structures": ["In rev-vdW-DF2, with 24 in the cell, a start in which a copy rose out of contact with the slab ended 0.34 eV a cell lower, so that layer is at best metastable."], "whether_the_methods_agree_on_further_copies": {"margin_eV": 0.05, "on_each_member's_sign": {"agree": 3, "disagree": 1, "too_close_to_tell": 1}, "on_each_pair's_order": {"agree": 9, "disagree": 0, "too_close_to_tell": 1}}, "doubts": ["Some of these results are doubtful; see the notes after them."], "notes_on_the_results": {"doubts": ["With 18, 24 in the cell, atoms of the slab move by up to 1.5 Å, which the listed structures don't show. So those energies include a lifting of atoms or a rebuilding of the face, which wasn't searched for itself. They can lie several eV a cell above the lowest, so no further copy's energy is listed between such a row and the next."]}, "run_times": ["a search for a fragment's layers with the learned potential PET-MAD (120 atoms): 3,167 s on 16 vCPUs (AMD EPYC).", "anneals by molecular dynamics, and relaxations with a learned potential, and not DFT, 10 runs (88 to 115 atoms): 94 to 134 s each on one shared H100.", "relaxations with a learned potential, and not DFT, 10 runs (88 to 115 atoms): 1 to 3 s each on one shared H100.", "rev-vdW-DF2 relaxation of a slab in our DFT code, 44 runs (87 to 115 atoms): 36 to 408 s each on 16 vCPUs (AMD EPYC, Intel Xeon).", "rev-vdW-DF2 single point on a slab in our DFT code, with a search for lower electronic states, 10 runs (87 to 111 atoms): 24 to 321 s each on 16 vCPUs (AMD EPYC).", "r²SCAN+rVV10 single point on a slab in our DFT code, with a search for lower electronic states, 9 runs (87 to 111 atoms): 109 to 201 s each on 16 vCPUs (AMD EPYC).", "optB88-vdW single point on a slab in our DFT code, with a search for lower electronic states, 9 runs (87 to 111 atoms): 45 to 59 s each on 16 vCPUs (AMD EPYC).", "RPBE single point on a slab in our DFT code, with a search for lower electronic states, 9 runs (87 to 111 atoms): 39 to 55 s each on 16 vCPUs (AMD EPYC).", "rev-vdW-DF2 force constants of an adsorbate by finite differences in our DFT code, 8 runs (88 to 111 atoms): 85 to 121 s each on 16 vCPUs (AMD EPYC)."]}